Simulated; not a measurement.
{"formula": "Ta2C", "space_group": "Pnma", "property": "surface energy and work function", "of": {"face": "(1 0 0)", "termination": "Ta, with C at 0.84 Å beneath it as cut"}, "method": {"name": "r²SCAN on a slab", "program": "dft", "known_error": "In our r²SCAN tests, work functions were 0.2 eV too low on average and up to 0.7 (37 faces of 16 crystals), and five elements' mean surface energies within 21% of measurement; compounds' are untested."}, "notes": ["The surface stress is rough: in our test on one face of a metal, it went from 0.8 to 1.9 N/m with the mesh and the thickness.", "The cut breaks 52.8 Ta–Ta (3.07 to 3.13 Å) and 13.2 Ta–C (2.19 Å) bonds per nm², for the two new faces together.", "The slab is bare and stoichiometric. A learned potential (PET-OMat) chose its cut and starting positions, from which r²SCAN relaxed it. A reconstruction may have been missed, and no other thickness was tried.", "The values leave out spin–orbit coupling."], "values": {"surface_energy_J_per_m2": 3.9, "work_function_eV": 3.77, "tensile_surface_stress_averaged_over_directions_N_per_m": 2.3, "outer_atoms_move_out_from_slab_middle_A": {"Ta": -0.19}}, "structure": {"cell": {"a": 10.912, "b": 3.072, "c": 4.934}, "sites": [["Ta", "4c", 0.0456, 0.25, 0.2501], ["Ta", "4c", 0.2043, 0.25, 0.7357], ["C", "4c", 0.3772, 0.25, 0.4908]], "relaxed_in": "r²SCAN", "starting_structure": "a calculated one from the Alexandria database", "slab": {"atoms": 12, "thickness_A": 10.9, "surface_cell": {"a": 3.07, "b": 4.93, "gamma": 90.0}}}, "ground_state": {"method": "r²SCAN", "program": "dft", "energy_above_hull_meV_per_atom": 10, "magnetic_order": "none"}, "notes_on_the_results": {"notes": ["Another cut of this face gives 3.88 J/m².", "The remaining notes are on the crystal's structure and ground state.", "The crystal lies 10 meV per atom above another structure of this formula, a measured one (COD 8101059) in space group P-3m1."]}, "run_times": {"this_property": ["The learned potential PET-OMat, first guess at the structure, which DFT may not use (12 atoms): 13 s on 4 vCPUs (AMD EPYC).", "The learned potential PET-OMat, screening and relaxations of candidate slabs, 4 runs (at most 112 atoms): from 23 s (1 face) to 2.3 min (14 faces) on 16 vCPUs (Intel Xeon), summing to 4.2 min.", "r²SCAN relaxation in a fixed cell, 4 runs (cell with vacuum): from 16 s (12 atoms, 96 k-points, 6 steps) to 1.9 min (36 atoms, 48 k-points, 7 steps) on 16 vCPUs (AMD EPYC), summing to 3.5 min.", "r²SCAN single point, 6 runs: from 12 s (12 atoms, 198 k-points, cell with vacuum) to 92 s (36 atoms, 90 k-points, cell with vacuum) on 16 vCPUs (AMD EPYC), summing to 3.7 min.", "r²SCAN single point (12 atoms, 198 k-points, cell with vacuum): 44 s on 4 vCPUs (AMD EPYC).", "Together these used 3.1 vCPU-hours.", "These runs were for 4 cuts of its faces together."]}}